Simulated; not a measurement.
{"formula": "La2Pt4GaP3", "space_group": "P-4m2", "property": "Bader charges", "method": {"name": "r²SCAN, with Bader's analysis of the density", "program": "our DFT code", "known_error": "In our tests on over 100 crystals, our DFT code's and VASP's mean charges of an element differed by 0.01 e in the median, and by about 0.3 e at most, in perchlorates, where our DFT code's match a calculation with all the electrons."}, "notes": ["Sites are numbered by element in the order of the structure's list, and are given only where an element's atoms differ by 0.05 e or more.", "A Bader charge is not an oxidation state: in a salt it's usually smaller, and in an alloy it also counts how the atoms share the space.", "Our own script averages the atoms' charges, and gives any maximum of the density on a bond between two like atoms of a non-metal or metalloid to those atoms.", "Electrons between the atoms, as in an electride, count as an atom's unless the density has a maximum there.", "The values leave out spin–orbit coupling."], "values": {"mean_charges_e": {"La": 1.65, "Pt": -0.77, "Ga": 0.53, "P": -0.25}, "charges_of_unlike_sites_e": {"Pt1": -0.55, "Pt2": -0.53, "Pt3": -1.0}, "mean_basin_volumes_Å3": {"La": 20.0, "Pt": 20.5, "Ga": 13.0, "P": 15.9}}, "structure": {"cell": {"a": 4.297, "c": 9.884}, "sites": [["La", "2g", 0, 0.5, 0.247], ["Pt", "1a", 0, 0, 0], ["Pt", "1b", 0.5, 0.5, 0], ["Pt", "2g", 0, 0.5, 0.6267], ["Ga", "1c", 0.5, 0.5, 0.5], ["P", "1d", 0, 0, 0.5], ["P", "2g", 0, 0.5, 0.8686]], "relaxed_in": "r²SCAN", "starting_structure": "a calculated one from the Alexandria database"}, "ground_state": {"method": "r²SCAN", "program": "our DFT code", "energy_above_hull_meV_per_atom": 109, "magnetic_order": "none"}, "run_times": {"this_property": ["Our DFT code, r²SCAN single point with Bader charges (10 atoms, 486 k-points): 60 s on 4 vCPUs (Intel Xeon)."]}}